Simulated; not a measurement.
{"formula": "Pt2In2O7", "space_group": "Fd-3m", "property": "band gap under pressure", "method": {"name": "r²SCAN, from cells of slightly less and more volume with the shape and atoms relaxed, at 0 K", "program": "dft", "known_error": "In our tests of r²SCAN on nine mostly stiff crystals without moments, the gap's dE/d ln V was on average 1.0 eV from the measured one and its dE/dP 7 meV per GPa, though a soft crystal's error per GPa can be many times that."}, "notes": ["The slopes leave out spin–orbit coupling, which can change them.", "The remaining notes are on the crystal's structure and ground state.", "In our tests on compounds of Rh, Ir, Pd, Pt or Au with oxygen or a halogen, the gap in r²SCAN was typically 30 to 50% narrower than HSE06's, which may itself be too wide.", "With spin–orbit coupling a gap in r²SCAN is usually too narrow, so it needn't be nearer the real one than the gap without."], "values": {"gap_slope_with_pressure_meV_per_GPa": 36.3, "gap_slope_with_log_volume_eV": -8.06, "least_direct_gap_slope_with_log_volume_eV": -8.19, "hydrostatic_bulk_modulus_GPa": 222}, "structure": {"origin_choice": 2, "cell": {"a": 9.993}, "sites": [["Pt", "16c", 0, 0, 0], ["In", "16d", 0.5, 0.5, 0.5], ["O", "8b", 0.375, 0.375, 0.375], ["O", "48f", 0.3426, 0.125, 0.125]], "relaxed_in": "r²SCAN", "starting_structure": "a calculated one from the Materials Project"}, "ground_state": {"method": "r²SCAN", "program": "dft", "energy_above_hull_meV_per_atom": 0, "band_gap_eV": 2.74, "band_gap_with_spin_orbit_eV": 2.53, "magnetic_order": "none"}, "notes_on_the_results": {"notes": ["With 2% less and more volume (steps of 0.02 in ln V), and the shape and atoms relaxed, the pressure changes by +4.65 and −4.23 GPa, which is a bulk modulus of 222 GPa.", "The r²SCAN gap changes by +160 meV when squeezed and by −162 meV when stretched, so dE/d ln V is −8.06 eV and dE/dP is 36.3 meV per GPa.", "The least direct gap changes by +165 meV when squeezed and by −162 meV when stretched, so its dE/d ln V is −8.19 eV and its dE/dP is 36.9 meV per GPa."]}, "run_times": {"this_property": ["r²SCAN relaxation in a fixed cell, 3 runs (22 atoms, 6×6×6 k-mesh): from 9 s (1 step) to 12 s (3 steps) on 16 vCPUs (AMD EPYC), summing to 31 s.", "r²SCAN single point with band energies, 3 runs (22 atoms, 4×4×4 k-mesh, bands at 8 k-points): 11 s each on 4 vCPUs (Intel Xeon), summing to 33 s.", "Together these used 10 vCPU-minutes."]}}